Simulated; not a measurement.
{"formula": "CsOH·3H2O", "space_group": "P2_1/c", "property": "point defect", "of": {"defect": "Ba on Cs's site"}, "method": {"name": "r²SCAN+rVV10 supercell at one k-point, searched from several starting structures in PBEsol, relaxed in VASP, given its energies by single points in our DFT code, corrected for its size, and set against HSE06's band edges", "program": "VASP 6.6.1 for the supercells' structures, with our DFT code for their energies, our DFT code for the band edges and the permittivity, and pydefect 0.10.1 for the correction", "known_error": "Twenty donors' levels were 0.15 eV from measured ones on average, but the seven deeper than 0.1 eV were 0.4 off and the worst 1.4; formation energies were 0.5 eV off for Schottky and Frenkel pairs, nearly all in halides, and a like calculation of neutral oxygen vacancies was 0.8 eV off. All those tests but the oxygen vacancies' had VASP's energies for the supercells, and not our DFT code's. The cells weren't relaxed again in our DFT code, which would usually change the energies only slightly. A capture's relaxation and emission peak are more sensitive to that."}, "notes": ["Charges from +1 to −1 were calculated, in a supercell of 96 atoms whose images lie 10.4 Å apart. There, at one mean-value k-point, away from Γ, VASP relaxed eleven defect structures with PBEsol, and then, with r²SCAN+rVV10, the best at each charge that the defect held. A relaxation stops, often at its first step in the second functional, once it is predicted to gain under 4 meV more in the first or 8 meV in the second, and that gain is counted. One that runs out of steps may have up to 50 meV left. The size correction (after Kumagai and Oba) uses a static permittivity of 6.7 to 7.7 by axis.", "The remaining notes are on the crystal's structure and ground state.", "The gap in r²SCAN+rVV10 is typically 20 to 30% too narrow, by our tests."], "caution": "Some of these results are doubtful; see the notes after them.", "structure": {"cell": {"a": 8.597, "b": 5.923, "c": 12.125, "beta": 127.78}, "sites": [["Cs", "4e", 0.1822, 0.1578, 0.2428], ["O", "4e", 0.002, 0.7067, 0.0973], ["O", "4e", 0.2696, 0.6281, 0.4361], ["O", "4e", 0.3042, 0.5345, 0.111], ["O", "4e", 0.4957, 0.1831, 0.1369], ["H", "4e", 0.1129, 0.1207, 0.4807], ["H", "4e", 0.1152, 0.6448, 0.1048], ["H", "4e", 0.3013, 0.6491, 0.0518], ["H", "4e", 0.3419, 0.5129, 0.5102], ["H", "4e", 0.3532, 0.6577, 0.4073], ["H", "4e", 0.4294, 0.6295, 0.263], ["H", "4e", 0.4235, 0.1724, 0.6268]], "relaxed_in": "r²SCAN+rVV10", "starting_structure": "a measured one from the Crystallography Open Database"}, "values": {"host_band_gap_eV": 6.51, "stable_charges": [1, 0, -1], "transition_levels": [{"charges": "+1/0", "above_valence_band_eV": 6.01, "below_conduction_band_eV": 0.5}, {"charges": "0/-1", "above_valence_band_eV": 6.51, "below_conduction_band_eV": 0.0}], "formation_energy_with_fermi_level_at_valence_band_top_eV": {"+1": -2.46, "0": 3.55, "-1": 10.06}, "formation_energy_with_fermi_level_in_mid_gap_eV": 0.8, "growth_for_these_energies": {"favours_the_defect": "most", "chemical_potentials_from_elements_at_0_K_eV": {"Ba": -4.84, "Cs": -2.23}, "in_equilibrium_with": ["H₂ gas at 1000 K and 1 bar", "solid CsOH·2H₂O from the Materials Project", "solid Ba(OH)₂·3H₂O from the Materials Project"]}, "unpaired_electrons": {"+1": 0, "0": 1, "-1": 0}, "capture_of_a_carrier": {"charge_before": 0, "captures": "hole", "zero_phonon_line_eV": 6.01, "relaxation_energy_eV": 1.57, "mean_phonon_energy_meV": 106, "huang_rhys_factor": null, "classical_barrier_to_nonradiative_capture_eV": 3.16, "emission_peak_if_radiative_eV": 4.45, "emission_width_at_300_K_eV": 0.97}}, "ground_state": {"method": "r²SCAN+rVV10", "program": "our DFT code", "energy_above_hull_meV_per_atom": 0, "magnetic_order": "none"}, "notes_on_the_results": {"notes": ["Aligned by the mean electrostatic potential, HSE06's valence-band top lies 0.78 eV below r²SCAN+rVV10's, and its conduction-band bottom 0.38 eV above r²SCAN+rVV10's, whose gap is 5.35 eV with the supercell's settings. Unless it is said below, a deep level stays put while those edges move, so its depth changes by that edge's shift.", "The formation energies and levels are from single points in our DFT code with r²SCAN+rVV10, at the same k-point, on the structures that VASP relaxed: the perfect cell's and the defect's at charges of +1, 0 and −1. The elements' energies are our DFT code's too, as the chemical potentials are. The structures, the spins, the orbitals that decide which states count and the relaxation that follows a capture are VASP's. So are r²SCAN's own gap and band edges above, and the energy by which the perfect crystal traps a carrier, which therefore compares only roughly with the energies here.", "At a charge of +1, it has 10 O at 2.70 to 3.79 Å and 14 H at 2.90 to 3.83 Å, where Cs had 11 O at 3.05 to 3.71 Å and 18 H at 3.14 to 3.71 Å (of which 1 O is now 4.04 Å away and 4 H are now 3.61 to 3.92 Å away), and lies 0.4 Å off the site. At a charge of 0, with one unpaired electron and 62% of the atoms' spin on one Ba and two O, it has 8 O at 2.68 to 3.66 Å and 13 H at 2.91 to 3.64 Å, where Cs had 11 O at 3.05 to 3.71 Å and 18 H at 3.14 to 3.71 Å (of which 3 O are now 4.09 to 4.55 Å away and 5 H are now 3.59 to 4.28 Å away), and lies 0.4 Å off the site, and 2 O atoms have moved 0.6 to 0.7 Å off their sites. At a charge of −1, it has 9 O at 2.68 to 3.76 Å and 14 H at 2.68 to 3.81 Å, where Cs had 11 O at 3.05 to 3.71 Å and 18 H at 3.14 to 3.71 Å (of which 2 O are now 4.10 to 4.48 Å away and 4 H are now 3.58 to 4.22 Å away), and lies 0.3 Å off the site, and 2 H atoms have moved 0.8 to 0.9 Å off their sites.", "At a charge of 0 the defect can capture a hole from the valence-band top, which frees 6.01 eV. The atoms then move, by 5.7 amu^½ Å in mass-weighted distance, and give 1.57 eV to phonons, so the emission peaks at 4.45 eV. Of that relaxation, 0.49 eV is the correction for the cell's size, mostly for the ions' polarisation beyond it. The motion and its forces are only those within the cell. By the forces that set off that motion, the phonons' mean energy is 106 meV, and so the Huang–Rhys factor is 15. That makes the band 0.96 eV wide at half its height in the cold, and 0.97 eV at 300 K. The two states' parabolas cross 3.2 eV up, which is the classical barrier to capture without light. Any error in HSE06's gap passes into these energies. Stiff modes rule the phonons' mean energy, and far softer ones the atoms' motion, so that Huang–Rhys factor can't be trusted. The hole is taken from its band's edge, though by this method it first traps itself in this crystal, by 1.72 eV, which would lower the zero-phonon line by as much. In our tests in GaN, this method's emission peaks were 0.15 to 0.9 eV too low.", "At a charge of −1 the extra electrons spread widely from each of the search's usual starting structures that settled in PBEsol, whose conduction band lies too low. So four distorted starting structures were relaxed again at a k-point where that band lies 0.77 eV higher. The lowest structure that kept those electrons localised was relaxed in r²SCAN+rVV10 at the usual k-point, and kept them there too.", "H₂ and O₂ are taken as no richer than at 1000 K and 1 bar, and all else is at 0 K. With the Fermi level less than 2.46 eV above the valence-band top its energy is below zero, so it would form until it had pushed the Fermi level back.", "The level (0/−1) lies inside r²SCAN's own conduction band, and would leave the gap if it moved with that edge to HSE06's. The level (0/−1) lies so near the conduction-band bottom that the charge −1 may not be stable. Only the nearest neighbours are listed, so longer bonds may be left out. HSE06 often makes so wide a gap too narrow, by a few tenths of an eV or, in the widest, by over 2 eV, so levels may lie further from one edge or both than is given, and one just inside the true gap may be missed. The edges' error also passes into the formation energies of charged states, and of those with a shallow or localised carrier.", "The remaining notes are on the crystal's structure and ground state.", "Its volume ends 6% smaller than in the measured structure from which it began. The calculation leaves out thermal and zero-point expansion."]}, "run_times": {"this_property": ["Our DFT code, r²SCAN single point, 2 runs (48 atoms): 7 s (24 k-points) and 13 s (80 k-points) on 16 vCPUs (AMD EPYC).", "Our DFT code, r²SCAN single point with band energies, 2 runs (48 atoms, 24 k-points): 8 s (bands at 21 k-points) and 16 s (bands at 72 k-points) on 16 vCPUs (AMD EPYC).", "Our DFT code, HSE06 single point with band energies (48 atoms, 12 k-points, bands at 2 k-points): 1.9 min on 16 vCPUs (AMD EPYC).", "Our DFT code, r²SCAN single point with band energies (48 atoms, 48 k-points, bands at 4 k-points): 9 s on 16 vCPUs (AMD EPYC).", "Our DFT code, r²SCAN DFPT Γ-point phonons, permittivity and Born charges with their ground state (48 atoms, 24 k-points, further k-points of its own for the field's response): 74 s on 16 vCPUs (AMD EPYC).", "pydefect, finite-size charge corrections, 14 runs: 2 to 3 s each on 4 vCPUs (AMD EPYC), summing to 36 s.", "Our DFT code, r²SCAN+rVV10 single point, 4 runs (96 atoms, 1 k-point): from 22 s to 56 s (spin-polarised) on 4 vCPUs (Intel Xeon), summing to 2.4 min.", "Our DFT code, r²SCAN+rVV10 single point with band energies (48 atoms, 48 k-points, bands at 4 k-points): 36 s on 4 vCPUs (Intel Xeon).", "Its runs, timed or not, include those on the perfect crystal, and any on an element, but not those behind its hull of competing phases."]}}